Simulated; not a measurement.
{"formula": "PHF4", "space_group": "P2_1/c", "property": "pair of antisites", "of": {"defect": "F and H on each other's sites", "charge": 0}, "method": {"name": "r²SCAN+rVV10 supercell, relaxed in a fixed cell", "program": "dft", "known_error": "It wasn't checked against measurement; in our tests larger cells changed it by up to 0.52 eV, and may change it by more where the two atoms aren't neighbours or leave their sites."}, "notes": ["Two nearby atoms of unlike elements, from among F and H, were exchanged in a supercell of 96 atoms that repeats every 11.3 Å, and all atoms were relaxed in the fixed cell.", "Only the neutral defect was calculated, though in a crystal with a gap a charged one may cost less.", "An element's sites are numbered in the order in which the structure lists them.", "The remaining notes are on the crystal's structure and ground state.", "In a crystal of molecules, the gap in r²SCAN+rVV10 was typically 35 to 45% narrower than by G₀W₀ in our tests."], "structure": {"cell": {"a": 4.447, "b": 7.814, "c": 9.224, "beta": 118.21}, "sites": [["P", "4e", 0.1872, 0.2138, 0.1779], ["H", "4e", 0.3373, 0.1082, 0.1104], ["F", "4e", 0.0557, 0.6399, 0.921], ["F", "4e", 0.1312, 0.5824, 0.383], ["F", "4e", 0.2457, 0.1972, 0.3565], ["F", "4e", 0.5113, 0.1584, 0.7405]], "relaxed_in": "r²SCAN+rVV10", "starting_structure": "a calculated one from the Materials Project"}, "values": {"energy_to_exchange_two_nearby_atoms_eV": 0.23}, "ground_state": {"method": "r²SCAN+rVV10", "program": "dft", "energy_above_hull_meV_per_atom": 24, "magnetic_order": "none"}, "notes_on_the_results": {"notes": ["The cheapest pair is F1–H (2.56 Å), whose exchange takes 0.23 eV.", "The mean distance to the atoms that were nearest to each site goes from 1.54 to 1.39 Å with H on F1's site (1 P) and from 1.38 to 1.53 Å with F on H's site (1 P). The distances that shorten by 0.4 Å or more, to under 3.6 Å, are 1 F–F from 3.55 to 3.09 Å and 1 F–F from 4.12 to 3.52 Å.", "The crystal's gap in r²SCAN+rVV10 is 8.22 eV, and the swap leaves no level deep in it, and no free electrons or holes.", "A learned potential (PET-OMat) finds the crystal itself ready to distort, which may be its own error, so DFT started from the undistorted crystal. Other minima weren't looked for, and one may be lower. Also relaxed: F3–H (2.58 Å), 0.07 eV higher; F3–H (2.66 Å), 0.17 eV higher; F4–H (2.12 Å), 0.32 eV higher; F2–H (2.12 Å), 0.33 eV higher; F2–H (2.38 Å), 0.58 eV higher; F2–H (2.34 Å), 0.61 eV higher; F4–H (2.41 Å), 0.64 eV higher. The relaxation kept any symmetry that the pair has, which may be all that stops its atoms from going back."]}, "run_times": {"this_property": ["The learned potential PET-OMat, relaxations of a supercell with an antisite pair (96 atoms, 8 defect positions): 2.4 min on 16 vCPUs (Intel Xeon).", "r²SCAN+rVV10 relaxation in a fixed cell, 9 runs (96 atoms, 8 k-points): from 38 s (8 steps) to 59 s (9 steps) on 16 vCPUs, summing to 7.2 min.", "r²SCAN+rVV10 single point, 20 runs: from 6 s (24 atoms, 64 k-points) to 55 s (96 atoms, 8 k-points, spin-polarised) on 16 vCPUs, summing to 11 min.", "r²SCAN+rVV10 single point (24 atoms, 32 k-points): 11 s on 4 vCPUs (AMD EPYC).", "Together these used 5.4 vCPU-hours.", "Its runs, timed or not, include those on the perfect crystal."]}}